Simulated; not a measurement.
{"formula": "Ir0.746Co0.254", "space_group": "Fm-3m", "property": "random alloy", "of": {"alloy": "Ir1-xCox", "x": 0.254}, "method": {"name": "r²SCAN on a special quasirandom cell of 63 atoms, at 0 K and without the entropy of mixing", "program": "The DFT code, and icet 4.0 for the arrangement", "known_error": "In our tests on six alloys of two metals, the mixing energy missed the measured or fitted one by 17 meV per atom on average, and by 48 in Cu–Au; but only one of those (Fe–V) had Cr, Fe or Co, and in other tests the formation energies of several compounds of these metals were 100 to 200 meV per atom off."}, "notes": ["The cell's spins were started in the ferromagnetic order that was found for Co. No other start was tried, so a lower state may exist, and a real alloy's spins may be disordered. The mixing energy is taken from each end member's own lowest state, which for Ir has no moments.", "In our tests on metals, r²SCAN made strong magnets' moments 14% too large on average, and gave moments to many that have no magnetic order, which can also shift a mixing energy.", "Spin–orbit coupling is left out, though it is strong on Ir, and can change or remove the moments, and with them the order and any gap.", "The distances are means over each shared site's 12 nearest atoms.", "The formation energy is relative to fcc Ir and ferromagnetic fcc Co (lower in r²SCAN than its usual form).", "Our list of phases has no other structure of this formula, so none was compared.", "r²SCAN puts the magnetic metals Cr, Fe and Co too low in energy beside many of their compounds, so one that has been made can seem unstable, most of all where that element is among its competing phases. In our tests, the formation energies of CoSb, Co₂P, Zr₂Co, HfCo₂, FeGe, FeSi and Cr₃Si lay about 0.1 to 0.2 eV per atom above measured ones, but those of Pt's alloys with Cr or Fe (CrPt₃, FePt, FePt₃ and Fe₃Pt) lay about as far below."], "values": {"mixing_energy_meV_per_atom": 38.2, "interaction_parameter_eV_per_shared_site": 0.201, "formation_energy_eV_per_atom": 0.038, "net_spin_moment_μB_per_atom": 0.56, "mean_sizes_of_spin_moments_in_atomic_spheres_μB": {"Ir": 0.13, "Co": 1.98}, "density_g_per_cm3": 19.46, "volume_Å3_per_atom": 13.51, "volume_above_vegards_law_percent": 1.7, "mean_nearest_neighbour_distances_Å": {"Ir–Ir": 2.69, "Ir–Co": 2.66, "Co–Co": 2.63}}, "structure": {"cell": {"a": 3.781}, "sites": [[{"Ir": 0.746, "Co": 0.254}, "4a", 0, 0, 0]], "relaxed_in": "r²SCAN", "starting_structure": "one between the relaxed Ir and Co, both begun in the structure of Ir, which is a measured one from the Crystallography Open Database"}, "ground_state": {"method": "r²SCAN", "program": "dft", "energy_above_hull_meV_per_atom": 38}, "notes_on_the_results": {"notes": ["The mixing energy takes the end members on the cell's own k-points, and would be 37.2 meV per atom with them on their usual meshes. In our tests on small cells of metals, the k-points left errors of up to 4 meV per atom in the mixing energy.", "The structure is the supercell's average, in Ir's symmetry, and the atoms lie up to 0.08 Å from its sites. A learned potential took the relaxation's first steps, and DFT finished it."]}, "run_times": {"this_property": ["r²SCAN single point, 18 runs: from 1 s (1 atom, 16×16×16 k-mesh, light settings) to 36 s (1 atom, 7,560 k-points, spin-polarised) on 4 vCPUs (AMD EPYC), summing to 2.2 min.", "r²SCAN single point (63 atoms, 120 k-points, spin-polarised): 63 min on 32 vCPUs (Intel Xeon).", "r²SCAN relaxation, 7 runs: from 4 s (1 atom, 18×18×18 k-mesh, 5 steps) to 36 s (2 atoms, 4,000 k-points, spin-polarised, 8 steps) on 4 vCPUs (AMD EPYC), summing to 2.1 min.", "r²SCAN relaxation, 3 runs (spin-polarised): from 19 s (2 atoms, 10,976 k-points, 5 steps) to 7.5 h (63 atoms, 60 k-points, 6 steps) on 16 vCPUs, summing to 7.5 h.", "r²SCAN single point with band energies, 2 runs (1 atom): 2 s (14×14×14 k-mesh, bands at 413 k-points) and 24 s (27×27×27 k-mesh, bands at 515 k-points, spin-polarised) on 4 vCPUs.", "r²SCAN single point with density of states (1 atom, 21×21×21 k-mesh): 2 s on 4 vCPUs (AMD EPYC).", "r²SCAN+SOC single point with density of states (1 atom, 21×21×21 k-mesh): 8 s on 4 vCPUs (AMD EPYC).", "The learned potential PET-OMat, first guess at the structure, which DFT may not use (1 atom): 10 s on 4 vCPUs (Intel Xeon).", "The learned potential PET-OMat, relaxations of the shaken end members, with the choice of their supercell (63 atoms): 35 s on 4 vCPUs (AMD EPYC).", "icet and the learned potential PET-OMat, search for a special quasirandom structure, and its relaxation to start DFT from (63 atoms): 24 s on 4 vCPUs (AMD EPYC).", "Together these used 154 vCPU-hours.", "Of these, the runs added for a random alloy's supercell used 154 vCPU-hours.", "Its runs, timed or not, include those on its pure end members."]}}